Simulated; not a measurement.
{"subject": "A step of wet etching: the Ge–O bond of GeH₂(GeH₃)–OH, attacked in water by H₂O₂, keeping its O–O bond, with 3 further water molecules", "context": "The cluster is a free molecule that stands for one site of germanium, with no lattice to hold it. The etchant is met in peroxide baths. Clusters and etchants are crossed systematically, so this needn't be a workable etch, and one step's rate isn't a film's etch rate.", "cluster_smiles": "[GeH3][GeH2:1][OH:2]", "etchant_smiles": "[OH:3]O", "numbered_atoms": "1 is the centre, 2 leaves it, and 3 or an atom like it attacks. Protons on N, O, S and halogens are free to move, so the names are of the starting forms.", "total_charge": 0, "method": {"search": "A learned potential (OrbMol-v2), with a correction for the solvent that we fitted to DFT, searched at random for the complexes, intermediates and saddles, with protons passing directly or by way of the other molecules. It kept only paths on which the named etchant breaks the named bond, though a water may bind the centre too, and which leave the cluster's other bonds whole. So an attack by another of the molecules, on another bond or on a capping group may be faster. Most of that search ran on a quicker network that we taught to copy the potential, which then refined the lowest. All structures are closed shells, so no path by way of radicals, or of the solid's own electrons and holes, was searched.", "structures_and_vibrations": "B3LYP-D4 in PySCF, in a C-PCM continuum of water with SMD's radii (but at least 2 Å for metals), then converged the lowest candidates, followed each saddle downhill to both its ends by relaxations in short steps, and gave the vibrations, by differences of its forces. Its basis is def2-SVP on H to F, and def2-TZVP on heavier atoms without the main groups' f functions, with diffuse functions on N, chalcogens and halogens. Every structure, vibration and energy here is from DFT or beyond. ", "energies": "Final energies are single points by PySCF, in the def2-TZVPD basis with density fitting, in SMD's continuum of water at 25 °C, with SMD18's radii for Br and I and at least 2 Å for each metal. Elements past Kr have def2's scalar-relativistic core potentials, and there is no other relativity, no spin–orbit coupling and no counterpoise correction. The second continuum is C-PCM, with 1.2 times the van der Waals radii (1.32 Å for H, and at least 2.4 Å for metals) and no surface tensions. The values in a vacuum are on the same structures. There most ions with two or more negative charges don't bind their last electrons, which only the basis holds in. CCSD(T) is a composite estimate of its basis limit in a vacuum, with ωB97M-V's solvation energy added: Hartree–Fock in quadruple zeta, MP2's correlation extrapolated from triple and quadruple zeta (both by PySCF), and Psi4's DLPNO-CCSD(T) less its local MP2 in triple zeta, with its normal cut-offs, but for a tight one on pairs and looser ones on triples. The bases are jun-cc-pV(n+d)Z for H, B to F and Al to Cl, cc-pwCVnZ for the d block, and aug-cc-pwCVnZ less its highest diffuse shell for the heavier p block, with core potentials from Cu on. The d block's outer cores and the heavier p block's d shells are correlated, and other cores are frozen. On 14 small reactions of ours, the local approximation was 0.014 eV (0.6% of their mean size) from canonical CCSD(T) on average, and at most 0.04 eV (3%), and bound every complex a little too weakly.", "charges_and_bond_orders": "Charges, Wiberg's bond orders (both in intrinsic atomic orbitals) and frontier levels are ωB97M-V's in SMD. Atoms are numbered by their lines in that point's own structure, and angles are in degrees.", "free_energies": "A free energy adds to each method's energy the zero-point and thermal terms of a rigid rotor and harmonic oscillator, with Grimme's free-rotor entropy for soft modes, at 1 mol/L. Each state is the lowest arrangement that was found for it, with no symmetry number or entropy of conformers, so values are for one bond. Changes of conformer and of hydrogen bonds, the moves of protons away from an intermediate's centre or within the reactants' and products' complexes, and a metal's uptake of water are all taken to be fast.", "barriers_and_rates": "The barrier is the largest rise in free energy along the path, from the separate reactants, their complex, or any intermediate that is reached before that rise's top. B3LYP-D4, with estimated thermal terms, judges which minima off the path are so reached. But where such a minimum seemed deep enough to raise the barrier, and its way in lay within about 30 kJ/mol of that top, ωB97M-V at 25 °C settles it for all methods. Every method's barrier is along the path that is lowest by ωB97M-V, which needn't be its own lowest. Rates are Eyring's, with no tunnelling or recrossing. The continuum is that of pure water at 25 °C at every temperature, which is a rough stand-in for a hot or concentrated bath, and its own entropy is counted in the energy. Bringing molecules together costs a gas's entropy here, so a barrier from the separate reactants probably grows too fast with temperature, by roughly 15 kJ/mol in 100 K, and these rates give no reliable activation energy."}, "known_errors": "These calculations missed their check against measurements, in every method. On 31 measured rates of molecules in water, ωB97M-V's barriers are 13 kJ/mol (17%) off on average, which is over a hundredfold in rate. It orders 49 of 53 clearly different pairs of molecules' rates rightly, but its differences are about as far off as the measured ones are large. Against 19 etch rates of Si, Ge and their compounds, each taken as one site's barrier, it's 27 kJ/mol (30%) off, and orders only 16 of 21 clear pairs rightly, so it doesn't predict selectivities. Its 22 activation energies are 30 kJ/mol (51%) too low on average. No molecule tested an oxidation, fluoride's attack on Si, or any bond of Si or Ge but Si–O, and nothing tested HfO₂, ZrO₂, a low-k film or any III–V compound but AlN. In our own tests, three new searches in place of the one, with an earlier and less thorough way of following them up, moved 102 barriers by 4 kJ/mol (6%) on average, 13 of them by over 10, and by at most 26. Converging and vibrating the structures again in a triple-zeta basis on every atom moved 21 smaller cases' barriers by 1.2 kJ/mol (1.4%) on average, and by at most 4. The forces leave out the grid's response. Adding it, on a finer grid, moved 34 structures' free energies by 0.3 kJ/mol on average (0.4% of a typical barrier), and by at most 3.", "separate_reactants": {"about": "The zero of every level is the cluster alone at 1 mol/L, and the etchant together with its waters at 1 mol/L, each in the continuum.", "cluster": {"centre": "Ge2", "centre's_charge": 0.71, "centre's_neighbours": [{"atoms": "Ge2–O1", "group": "OH, which leaves", "length_ang": 1.837, "bond_order": 0.73, "charge": -0.9, "hydrogen_bonds_accepted": 0}, {"atoms": "Ge2–Ge3", "group": "GeH₃", "length_ang": 2.438, "bond_order": 0.96, "charge": 0.25, "angle_from_the_leaving_atom": 110}, {"atoms": "Ge2–H5", "group": "H", "length_ang": 1.545, "bond_order": 0.93, "charge": -0.11, "angle_from_the_leaving_atom": 107}, {"atoms": "Ge2–H6", "group": "H", "length_ang": 1.539, "bond_order": 0.95, "charge": -0.1, "angle_from_the_leaving_atom": 102}], "highest_filled_eV": -9.608, "lowest_empty_eV": 1.107}, "etchant_with_its_waters": {"molecules": "H₂O₂ + 3 H₂O", "highest_filled_eV": -10.452}}, "mechanism": "associative: the centre takes a new group, and the bond breaks afterwards", "lowest_path_found": [{"point": "the reactants' complex", "molecules": "Ge₂H₆O + H₂O₂ + 3 H₂O", "free_energy_at_25_C_kJ_per_mol": {"ωB97M-V": 20.0, "PBE0-D3(BJ)": 15.8, "r²SCAN-D4": 13.9, "LC-ωPBE-D3(BJ)": 21.2, "ωB97M-V in C-PCM": 21.1}, "energy_without_thermal_terms_by_ωB97M-V_kJ_per_mol": -33.9, "centre": "Ge2", "centre's_charge": 0.69, "centre's_neighbours": [{"atoms": "Ge2–O3", "group": "OH, which leaves", "length_ang": 1.844, "bond_order": 0.7, "charge": -0.81, "hydrogen_bonds_accepted": 2}, {"atoms": "Ge2–Ge1", "group": "GeH₃", "length_ang": 2.436, "bond_order": 0.97, "charge": 0.26, "angle_from_the_leaving_atom": 107}, {"atoms": "Ge2–H12", "group": "H", "length_ang": 1.538, "bond_order": 0.95, "charge": -0.09, "angle_from_the_leaving_atom": 102}, {"atoms": "Ge2–H13", "group": "H", "length_ang": 1.543, "bond_order": 0.94, "charge": -0.1, "angle_from_the_leaving_atom": 106}], "imaginary_modes_counted_as_real_per_cm": ["4i"]}, {"point": "saddle 1", "what": "Between the two ends of its descents, Ge2–O5 forms, H16 moves from O5 to O7 and H21 moves from O7 to O8.", "unstable_mode_per_cm": "236i", "that_mode_mostly_changes": ["O7–H21", "O8–H21"], "free_energy_at_25_C_kJ_per_mol": {"ωB97M-V": 95.7, "PBE0-D3(BJ)": 88.6, "r²SCAN-D4": 73.7, "LC-ωPBE-D3(BJ)": 95.2, "ωB97M-V in C-PCM": 99.9}, "energy_without_thermal_terms_by_ωB97M-V_kJ_per_mol": 45.5, "note": "By ωB97M-V, with the thermal terms, it lies under a neighbouring minimum, and so is no barrier from that side.", "centre": "Ge2", "centre's_charge": 0.68, "centre's_neighbours": [{"atoms": "Ge2–O3", "group": "OH, which leaves", "length_ang": 1.981, "bond_order": 0.5, "charge": -0.9, "hydrogen_bonds_accepted": 1}, {"atoms": "Ge2–Ge1", "group": "GeH₃", "length_ang": 2.449, "bond_order": 0.94, "charge": 0.22, "angle_from_the_leaving_atom": 96}, {"atoms": "Ge2–O5", "group": "O(O)", "length_ang": 2.155, "bond_order": 0.34, "charge": -0.54, "hydrogen_bonds_accepted": 1, "angle_from_the_leaving_atom": 172}, {"atoms": "Ge2–H12", "group": "H", "length_ang": 1.538, "bond_order": 0.93, "charge": -0.12, "angle_from_the_leaving_atom": 89}, {"atoms": "Ge2–H13", "group": "H", "length_ang": 1.542, "bond_order": 0.93, "charge": -0.11, "angle_from_the_leaving_atom": 98}], "other_changing_bonds": [{"atoms": "O5–H16", "length_ang": 1.533, "bond_order": 0.19}, {"atoms": "O7–H16", "length_ang": 1.033, "bond_order": 0.65}, {"atoms": "O7–H21", "length_ang": 1.323, "bond_order": 0.33}, {"atoms": "O8–H21", "length_ang": 1.122, "bond_order": 0.51}]}, {"point": "intermediate 1", "what": "an adduct", "molecules": "Ge₂H₇O₃⁻ + H₃O⁺ + 2 H₂O", "free_energy_at_25_C_kJ_per_mol": {"ωB97M-V": 98.6, "PBE0-D3(BJ)": 91.9, "r²SCAN-D4": 78.5, "LC-ωPBE-D3(BJ)": 97.9, "ωB97M-V in C-PCM": 104.2}, "energy_without_thermal_terms_by_ωB97M-V_kJ_per_mol": 43.2, "centre": "Ge2", "centre's_charge": 0.68, "centre's_neighbours": [{"atoms": "Ge2–O3", "group": "OH, which leaves", "length_ang": 1.998, "bond_order": 0.48, "charge": -0.9, "hydrogen_bonds_accepted": 1}, {"atoms": "Ge2–Ge1", "group": "GeH₃", "length_ang": 2.447, "bond_order": 0.95, "charge": 0.22, "angle_from_the_leaving_atom": 95}, {"atoms": "Ge2–O5", "group": "O(O)", "length_ang": 2.118, "bond_order": 0.36, "charge": -0.55, "hydrogen_bonds_accepted": 1, "angle_from_the_leaving_atom": 167}, {"atoms": "Ge2–H12", "group": "H", "length_ang": 1.544, "bond_order": 0.93, "charge": -0.11, "angle_from_the_leaving_atom": 96}, {"atoms": "Ge2–H13", "group": "H", "length_ang": 1.542, "bond_order": 0.91, "charge": -0.12, "angle_from_the_leaving_atom": 88}]}, {"point": "saddle 2", "what": "Between the two ends of its descents, Ge2–O3 breaks, H18 moves from O6 to O3 and H22 moves from O8 to O6.", "unstable_mode_per_cm": "97i", "that_mode_mostly_changes": ["O6–H22", "O8–H22", "O3–H18"], "free_energy_at_25_C_kJ_per_mol": {"ωB97M-V": 96.2, "PBE0-D3(BJ)": 89.0, "r²SCAN-D4": 74.4, "LC-ωPBE-D3(BJ)": 95.7, "ωB97M-V in C-PCM": 103.2}, "energy_without_thermal_terms_by_ωB97M-V_kJ_per_mol": 42.3, "note": "By ωB97M-V, with the thermal terms, it lies under a neighbouring minimum, and so is no barrier from that side.", "centre": "Ge2", "centre's_charge": 0.68, "centre's_neighbours": [{"atoms": "Ge2–O3", "group": "OH, which leaves", "length_ang": 2.004, "bond_order": 0.47, "charge": -0.89, "hydrogen_bonds_accepted": 1}, {"atoms": "Ge2–Ge1", "group": "GeH₃", "length_ang": 2.449, "bond_order": 0.94, "charge": 0.22, "angle_from_the_leaving_atom": 94}, {"atoms": "Ge2–O5", "group": "O(O)", "length_ang": 2.117, "bond_order": 0.36, "charge": -0.55, "hydrogen_bonds_accepted": 1, "angle_from_the_leaving_atom": 173}, {"atoms": "Ge2–H12", "group": "H", "length_ang": 1.542, "bond_order": 0.93, "charge": -0.11, "angle_from_the_leaving_atom": 96}, {"atoms": "Ge2–H13", "group": "H", "length_ang": 1.538, "bond_order": 0.92, "charge": -0.12, "angle_from_the_leaving_atom": 88}], "other_changing_bonds": [{"atoms": "O3–H18", "length_ang": 1.538, "bond_order": 0.2}, {"atoms": "O6–H18", "length_ang": 1.031, "bond_order": 0.65}, {"atoms": "O6–H22", "length_ang": 1.36, "bond_order": 0.3}, {"atoms": "O8–H22", "length_ang": 1.1, "bond_order": 0.54}]}, {"point": "the products' complex", "molecules": "Ge₂H₆O₂ + 4 H₂O", "free_energy_at_25_C_kJ_per_mol": {"ωB97M-V": 20.2, "PBE0-D3(BJ)": 18.9, "r²SCAN-D4": 13.5, "LC-ωPBE-D3(BJ)": 24.0, "ωB97M-V in C-PCM": 24.3}, "energy_without_thermal_terms_by_ωB97M-V_kJ_per_mol": -35.2, "centre": "Ge2", "centre's_charge": 0.67, "centre's_neighbours": [{"atoms": "Ge2–O3", "group": "OH₂, which leaves", "length_ang": 5.718, "bond_order": 0, "charge": -0.8, "hydrogen_bonds_accepted": 1}, {"atoms": "Ge2–Ge1", "group": "GeH₃", "length_ang": 2.436, "bond_order": 0.97, "charge": 0.28}, {"atoms": "Ge2–O4", "group": "O(O)", "length_ang": 1.87, "bond_order": 0.66, "charge": -0.5, "hydrogen_bonds_accepted": 1}, {"atoms": "Ge2–H12", "group": "H", "length_ang": 1.539, "bond_order": 0.94, "charge": -0.09}, {"atoms": "Ge2–H13", "group": "H", "length_ang": 1.541, "bond_order": 0.94, "charge": -0.09}]}], "barrier": {"at_25_C_kJ_per_mol": {"ωB97M-V": 98.6, "PBE0-D3(BJ)": 91.9, "r²SCAN-D4": 78.5, "LC-ωPBE-D3(BJ)": 97.9, "ωB97M-V in C-PCM": 104.2}, "range_over_the_methods_kJ_per_mol": 25.7, "that_range_as_percent_of_ωB97M-V's_barrier": 26, "by_ωB97M-V_it_runs": "from the separate reactants to intermediate 1", "its_parts_by_ωB97M-V_kJ_per_mol": {"energy_in_a_vacuum": 10.6, "the_continuum": 32.5, "zero_point_energy": 0.6, "thermal_enthalpy": -2.6, "minus_T_times_entropy": 57.4}, "the_same_rise_by_the_structures'_B3LYP-D4_kJ_per_mol": 93.0}, "rates": [{"celsius": 25, "barrier_by_ωB97M-V_kJ_per_mol": 98.6, "log10_of_the_rate_per_second_with_1_mol_per_L_of_etchant": {"ωB97M-V": -4.5, "PBE0-D3(BJ)": -3.3, "r²SCAN-D4": -1.0, "LC-ωPBE-D3(BJ)": -4.4, "ωB97M-V in C-PCM": -5.5}, "log10_of_the_dilute_rate_constant_from_the_separate_reactants_by_ωB97M-V_L_per_mol_s": -4.5}, {"celsius": 80, "barrier_by_ωB97M-V_kJ_per_mol": 109.5, "log10_of_the_rate_per_second_with_1_mol_per_L_of_etchant": {"ωB97M-V": -3.3, "PBE0-D3(BJ)": -2.3, "r²SCAN-D4": -0.4, "LC-ωPBE-D3(BJ)": -3.2, "ωB97M-V in C-PCM": -4.2}}], "net_reaction": {"about": "That bond's reaction with the neutral reagent, between separate molecules in the continuum with no explicit water, each at 1 mol/L but for water, which is pure. Against eight measured equilibria, ωB97M-V's net reactions are 28 kJ/mol (109%) too favourable for the four in which HF replaces a borate's OH, and 6 (47%) off on average for the rest.", "smiles": "OO + [OH][GeH2][GeH3] >> O + O[O][GeH2][GeH3]", "free_energy_at_25_C_kJ_per_mol": {"ωB97M-V": 6.1, "PBE0-D3(BJ)": 7.5, "r²SCAN-D4": 4.1, "LC-ωPBE-D3(BJ)": 8.2, "CCSD(T)": 4.1, "ωB97M-V in C-PCM": 7.2}, "energy_without_thermal_terms_by_ωB97M-V_kJ_per_mol": -5.8}, "other_saddles_or_held_points": {"about": "These are the structures' own B3LYP-D4 energies, with no thermal terms, above the reactants' complex. None is on the paths above.", "list": [{"between": ["the products' complex", "an adduct"], "is_a_saddle": true, "energy_kJ_per_mol": 88.4, "changing_bonds_ang": ["Ge–O 2.86", "O–H 1.42", "O–H 1.48", "O–H 1.07", "O–H 1.48", "O–H 1.04", "O–H 1.21", "O–H 1.21", "O–H 1.05"]}, {"between": ["the reactants' complex", "the products' complex"], "is_a_saddle": true, "energy_kJ_per_mol": 94.4, "changing_bonds_ang": ["Ge–O 2.04", "Ge–O 2.33", "O–H 1.07", "O–H 1.04", "O–H 1.44", "O–H 1.09", "O–H 1.52", "O–H 1.04", "O–H 1.51", "O–H 1.39"]}, {"between": ["the reactants' complex", "an adduct"], "is_a_saddle": true, "energy_kJ_per_mol": 101.9, "changing_bonds_ang": ["Ge–O 2.60", "O–H 1.28", "O–H 1.11", "O–H 1.15", "O–H 1.05", "O–H 1.46", "O–H 1.05", "O–H 1.35", "O–H 1.47"]}]}, "starts_in_the_search": 10224, "series": ["Ge–OH, with H or GeH₃ on the centre, in which what changes is the number of GeH₃ groups on the centre", "GeH₂(GeH₃)–OH with each etchant"], "structures_ang": {"the separate cluster": ["O 1.021 1.671 0.957", "Ge -0.526 0.808 0.470", "Ge 0.019 -1.160 -0.861", "H 1.632 1.067 1.407", "H -1.287 0.465 1.771", "H -1.271 1.908 -0.305", "H 0.928 -2.103 -0.048", "H -1.270 -1.915 -1.242", "H 0.755 -0.741 -2.148"], "the reactants' complex": ["Ge 1.847 -0.569 2.811", "Ge -0.516 -0.773 2.253", "O -0.708 -0.127 0.536", "O 0.983 -1.203 -1.311", "O 1.278 0.019 -2.020", "O -2.637 -0.336 -1.352", "O 0.883 2.010 -0.108", "O -0.965 0.160 -3.451", "H 2.679 -1.472 1.882", "H 2.288 0.895 2.614", "H 2.095 -0.979 4.275", "H -1.037 -2.214 2.123", "H -1.454 0.066 3.144", "H -0.258 0.748 0.428", "H 0.364 -0.894 -0.593", "H 0.480 0.117 -2.622", "H -2.001 -0.248 -0.596", "H -3.317 0.336 -1.192", "H 1.606 1.998 0.540", "H 1.170 1.393 -0.820", "H -1.637 0.029 -2.732", "H -1.141 1.044 -3.808"], "saddle 1": ["Ge 1.919 -0.681 -0.731", "Ge -0.502 -0.977 -0.944", "O -0.625 -2.477 0.346", "O -1.691 1.166 -2.648", "O -0.377 0.828 -2.114", "O -0.246 -1.049 2.516", "O -0.189 2.434 -0.123", "O 0.583 1.273 1.882", "H 2.381 0.782 -0.888", "H 2.637 -1.511 -1.821", "H 2.414 -1.194 0.638", "H -1.574 -0.234 -0.129", "H -1.016 -1.736 -2.184", "H 0.056 -3.150 0.195", "H -1.730 0.635 -3.462", "H -0.263 1.816 -0.947", "H -0.386 -1.661 1.721", "H -1.101 -1.014 2.971", "H -1.076 2.799 0.021", "H 0.191 0.335 2.097", "H 0.184 1.768 0.957", "H 0.410 1.849 2.645"], "intermediate 1": ["Ge -1.687 -0.923 0.077", "Ge 0.523 -1.002 -0.972", "O 1.328 -2.187 0.420", "O -1.334 0.365 -2.884", "O -0.018 0.559 -2.298", "O 1.451 -0.443 2.331", "O -0.116 2.461 -0.527", "O 0.139 1.603 1.806", "H -2.655 -1.925 -0.595", "H -2.346 0.469 0.021", "H -1.583 -1.332 1.565", "H 0.680 -1.987 -2.150", "H 1.683 -0.019 -0.716", "H 0.757 -2.940 0.637", "H -1.141 -0.185 -3.662", "H -0.109 1.750 -1.257", "H 2.388 -0.222 2.448", "H 1.421 -1.177 1.619", "H 0.602 3.075 -0.746", "H 0.065 1.914 0.792", "H -0.763 1.432 2.127", "H 0.715 0.714 1.965"], "saddle 2": ["Ge 1.046 1.365 -1.104", "Ge -0.166 -0.760 -1.212", "O 1.460 -1.885 -0.885", "O -3.082 -0.367 -1.444", "O -1.893 0.462 -1.284", "O 1.795 -1.356 1.603", "O -1.895 0.902 1.305", "O 0.393 0.530 2.322", "H 1.513 1.774 -2.521", "H 2.309 1.229 -0.227", "H 0.202 2.528 -0.543", "H -0.490 -1.335 -2.606", "H -0.826 -1.478 -0.022", "H 2.213 -1.615 -1.433", "H -3.112 -0.512 -2.406", "H -2.168 1.816 1.479", "H 1.558 -2.154 2.100", "H 1.715 -1.600 0.605", "H -1.934 0.788 0.299", "H -0.533 0.662 1.853", "H 0.916 1.335 2.163", "H 0.979 -0.328 1.958"], "the products' complex": ["Ge -1.370 -2.620 -1.100", "Ge 0.608 -2.259 0.275", "O -0.042 3.384 0.930", "O 0.072 -0.830 1.356", "O 1.215 -0.300 2.076", "O 2.016 1.576 0.344", "O -1.355 1.107 0.102", "O 0.519 0.862 -1.933", "H -1.365 -4.067 -1.623", "H -2.628 -2.383 -0.247", "H -1.355 -1.639 -2.285", "H 1.861 -1.755 -0.463", "H 0.975 -3.384 1.262", "H -0.651 2.643 0.702", "H -0.180 3.542 1.876", "H 1.553 0.405 1.443", "H 1.637 1.268 -0.511", "H 1.417 2.313 0.601", "H -0.911 0.389 0.621", "H -2.301 0.898 0.108", "H 0.559 -0.074 -2.184", "H -0.272 0.925 -1.351"]}, "run_times": ["search by a learned potential (OrbMol-v2) plus a model of solvation, 2 runs (13 to 22 atoms): 121 to 878 s each on 16 vCPUs (AMD EPYC, Intel Xeon).", "convergence of saddles, with the descents to their ends, by B3LYP-D4 in C-PCM water, in PySCF, 8 runs (22 atoms): 191 to 808 s each on 8 vCPUs (AMD EPYC, Intel Xeon).", "relaxation of the lowest candidates by B3LYP-D4 in C-PCM water, in PySCF, 3 runs (22 atoms): 312 to 459 s each on 8 vCPUs (AMD EPYC).", "vibrations by B3LYP-D4 in C-PCM water, in PySCF, 5 runs (22 atoms): 423 to 510 s each on 16 vCPUs (AMD EPYC).", "def2-TZVPD single points in PySCF, in four functionals in SMD water, and in ωB97M-V also in C-PCM and a vacuum, 16 runs (3 to 22 atoms): 18 to 882 s each on 4 vCPUs (AMD EPYC, Intel Xeon).", "search by a learned potential (OrbMol-v2) plus a model of solvation, 4 runs (3 to 10 atoms): 10 to 199 s each on 4 vCPUs (AMD EPYC).", "relaxation of the lowest candidates by B3LYP-D4 in C-PCM water, in PySCF, 5 runs (3 to 13 atoms): 17 to 139 s each on 4 vCPUs (AMD EPYC, Intel Xeon).", "vibrations by B3LYP-D4 in C-PCM water, in PySCF, 5 runs (3 to 13 atoms): 7 to 184 s each on 4 vCPUs (AMD EPYC, Intel Xeon)."]}